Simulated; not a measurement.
{"formula": "RbNdP4O12", "space_group": "C2/c", "property": "phonon spectrum", "method": {"name": "harmonic phonons by finite displacements in r²SCAN", "program": "Our DFT code for the forces and phonopy 4.13 for the interpolation, with our own scripts for the force constants and sums", "known_error": "In our tests of r²SCAN on insulators without moments, the highest optical frequency at Γ, without any longitudinal shift, was typically 1.3% from the measured one (91 crystals) and the entropy at 298 K 1.2% (62), with nine in ten within about 6 and 4%, but one soft polar mode was 30% too low."}, "notes": ["The force constants are from frozen waves at 6 distinct wavevectors, on a superlattice that is at least 15 Å across.", "The LO–TO splitting is from Born charges and ε∞ found by perturbation theory in our DFT code with r²SCAN.", "The sums over the modes are given whether or not the crystal survives to each temperature, and leave out anharmonicity and thermal expansion.", "The sums also lack the part of the 4f electrons that are held in the core.", "An instability between the calculated wavevectors could be missed, as could a weak one to a uniform strain.", "The Debye temperature is that of a Debye spectrum with the same mean frequency, and can lie far from the usual one, which rests on the sound waves.", "The dispersion's lines are in the reciprocal axes of the conventional cell, and run from Γ up to the wave that doubles the primitive cell. A point with * is interpolated, which is least sure for the lowest branches, and can make a real mode imaginary. At ζ = 0 the longitudinal modes have their shift for that direction. Only the lowest and the highest modes are listed, and … stands for the rest.", "Wavevectors q are in the reciprocal axes of the conventional cell. After ≡ comes the shortest equivalent one.", "Our tests of these vibrations against measurement had no crystal with a partly filled 4f shell in the core.", "The remaining notes are on the crystal's structure and ground state.", "Nd is calculated as trivalent, with its 4f electrons held in the core, so their moment and levels are left out. Its PAW file is pslibrary's, regenerated with an added f projector that was set by agreement with VASP.", "The gap in r²SCAN is usually too narrow, but the 4f levels that are left out, above all Pr's and Tb's, can really lie inside a wide gap, and make the real one narrower still."], "values": {"has_imaginary_modes": false, "highest_frequency_cm-1": 1350, "optical_frequencies_at_gamma_cm-1": [38, 40, 69, 72, 78, 80, 81, 81, 97, 107, 107, 116, 119, 127, 135, 137, 138, 147, 148, 153, 162, 164, 166, 176, 178, 179, 181, 181, 193, 213, 216, 225, 231, 236, 245, 251, 258, 298, 299, 311, 315, 317, 321, 330, 332, 336, 342, 355, 362, 384, 389, 397, 397, 455, 457, 458, 460, 468, 470, 476, 480, 493, 494, 495, 499, 529, 533, 541, 542, 572, 573, 576, 580, 672, 674, 690, 698, 721, 742, 790, 806, 909, 909, 990, 995, 1006, 1011, 1054, 1060, 1075, 1079, 1112, 1112, 1120, 1124, 1157, 1180, 1226, 1231, 1236, 1247, 1247, 1262, 1267, 1350], "frequencies_at_zone_boundary_cm-1": {"q = (0, 0, 1/2)": [30, 30, 50, 50, 54, 54, 72, 72, 78, 78, 90, 90, 103, 103, 118, 118, 122, 122, 140, 140, 150, 150, 159, 159, 169, 169, 176, 176, 181, 181, 199, 199, 218, 218, 231, 231, 243, 243, 256, 256, 298, 298, 314, 314, 320, 320, 332, 332, 340, 340, 358, 358, 386, 386, 397, 397, 456, 456, 459, 459, 469, 469, 480, 480, 494, 494, 497, 497, 531, 531, 542, 542, 572, 572, 578, 578, 673, 673, 694, 694, 737, 737, 799, 799, 909, 909, 993, 993, 1008, 1008, 1057, 1057, 1076, 1076, 1112, 1112, 1123, 1123, 1169, 1169, 1231, 1231, 1243, 1243, 1258, 1258, 1347, 1347], "q = (1/2, 1/2, 1/2)": [35, 40, 55, 62, 63, 65, 74, 76, 93, 94, 98, 98, 108, 110, 114, 117, 125, 125, 129, 138, 142, 150, 151, 153, 154, 162, 169, 174, 175, 180, 180, 191, 209, 209, 215, 228, 239, 242, 257, 262, 298, 303, 308, 317, 326, 328, 332, 336, 338, 344, 347, 357, 392, 393, 401, 404, 440, 449, 459, 460, 463, 470, 486, 488, 490, 495, 500, 529, 539, 541, 544, 548, 578, 578, 582, 582, 660, 666, 693, 704, 733, 733, 797, 802, 909, 910, 995, 1010, 1042, 1046, 1048, 1065, 1072, 1084, 1114, 1115, 1127, 1131, 1166, 1169, 1225, 1231, 1236, 1255, 1257, 1261, 1303, 1320], "q = (1, 0, 1/2) ≡ (0, 1, 1/2)": [38, 38, 53, 53, 69, 69, 77, 77, 91, 91, 102, 102, 105, 105, 112, 112, 130, 130, 137, 137, 142, 142, 148, 148, 158, 158, 177, 177, 182, 182, 186, 186, 209, 209, 225, 225, 245, 245, 255, 255, 298, 298, 314, 314, 315, 315, 321, 321, 356, 356, 357, 357, 381, 381, 395, 395, 453, 453, 460, 460, 466, 466, 486, 486, 501, 501, 519, 519, 540, 540, 551, 551, 577, 577, 579, 579, 663, 663, 705, 705, 729, 729, 795, 795, 910, 910, 1009, 1009, 1033, 1033, 1063, 1063, 1085, 1085, 1113, 1113, 1125, 1125, 1167, 1167, 1232, 1232, 1250, 1250, 1257, 1257, 1307, 1307], "q = (1/2, 1/2, 0)": [39, 40, 54, 62, 67, 70, 74, 81, 82, 92, 95, 99, 102, 109, 110, 113, 128, 130, 131, 141, 146, 147, 152, 155, 155, 158, 163, 170, 174, 181, 184, 196, 209, 212, 219, 225, 239, 246, 254, 260, 300, 306, 306, 319, 327, 328, 331, 332, 337, 344, 350, 359, 391, 392, 401, 403, 440, 449, 459, 460, 464, 469, 486, 489, 490, 494, 500, 528, 540, 541, 543, 547, 576, 578, 580, 585, 659, 668, 691, 706, 722, 741, 790, 807, 909, 910, 994, 1010, 1029, 1043, 1059, 1065, 1071, 1077, 1111, 1114, 1127, 1143, 1158, 1175, 1230, 1234, 1246, 1248, 1264, 1266, 1279, 1328], "q = (1, 0, 0) ≡ (0, 1, 0)": [40, 40, 56, 66, 69, 74, 78, 82, 83, 84, 88, 95, 110, 112, 115, 116, 122, 122, 130, 134, 136, 140, 145, 159, 165, 169, 173, 173, 176, 187, 187, 188, 208, 212, 217, 236, 243, 247, 251, 254, 298, 302, 310, 314, 315, 317, 320, 325, 347, 351, 362, 363, 381, 383, 394, 398, 452, 453, 458, 462, 465, 466, 486, 487, 498, 505, 515, 522, 537, 544, 545, 557, 577, 577, 579, 579, 660, 667, 696, 715, 719, 739, 785, 802, 909, 910, 1007, 1010, 1014, 1060, 1065, 1066, 1078, 1104, 1108, 1116, 1120, 1129, 1159, 1175, 1226, 1230, 1240, 1247, 1262, 1265, 1289, 1319]}, "dispersion_cm-1": {"(ζ, 0, 0)": {"ζ = 0": [0, 0, 0, 40, 46, 69, 72, 77, 80, 81, 82, 98, 107, 107, 116, 119, 127, "…", 1247, 1260, 1267, 1282, 1350], "ζ = 1/2*": [39, 42, 56, 61, 64, 65, 77, 83, 84, 93, 95, 96, 102, 110, 117, "…", 1246, 1264, 1268, 1280, 1328], "ζ = 1": [40, 40, 56, 66, 69, 74, 78, 82, 83, 83, 88, 95, 110, 112, 115, "…", 1247, 1262, 1265, 1289, 1319]}, "(0, ζ, 0)": {"ζ = 0": [0, 0, 0, 38, 40, 69, 72, 77, 81, 81, 83, 97, 107, 110, 116, 119, 127, "…", 1247, 1262, 1264, 1267, 1350], "ζ = 1/2*": [31, 38, 42, 48, 53, 73, 73, 80, 83, 85, 86, 99, 103, 113, 114, "…", 1247, 1262, 1266, 1274, 1337], "ζ = 1": [40, 40, 56, 66, 69, 74, 78, 82, 83, 83, 88, 95, 110, 112, 115, "…", 1247, 1262, 1265, 1289, 1319]}, "(0, 0, ζ)": {"ζ = 0": [0, 0, 0, 39, 40, 69, 72, 77, 80, 81, 82, 97, 107, 107, 116, 119, 127, "…", 1247, 1247, 1267, 1344, 1350], "ζ = 1/4*": [21, 24, 38, 41, 42, 64, 68, 76, 80, 83, 84, 97, 99, 113, 114, "…", 1246, 1251, 1265, 1345, 1349], "ζ = 1/2": [30, 30, 50, 50, 54, 54, 73, 73, 78, 78, 90, 90, 103, 103, 118, 118, 122, 122, 140, 140, 150, 150, 159, 159, 169, 169, 175, 175, 181, 181, "…", 1169, 1169, 1231, 1231, 1243, 1243, 1258, 1258, 1347, 1347]}}, "density_of_states": {"bin_width_cm-1": 100, "percent_of_modes": [11, 19, 8, 13, 10, 9, 3, 4, 1, 2, 7, 6, 6, 1]}, "mean_frequency_cm-1": 502, "mean_frequency_by_element_cm-1": {"Rb": 72, "Nd": 142, "P": 640, "O": 522}, "debye_temperature_of_the_mean_frequency_K": 964, "widest_gap_cm-1": 102, "branch_groups": [{"branches": 40, "range_cm-1": [0, 262], "kinetic_energy_percent": {"O": 56, "Rb": 15, "Nd": 15, "P": 14}}, {"branches": 12, "range_cm-1": [297, 367], "kinetic_energy_percent": {"O": 89, "P": 11}}, {"branches": 4, "range_cm-1": [381, 404], "kinetic_energy_percent": {"O": 83, "P": 16}}, {"branches": 16, "range_cm-1": [440, 557], "kinetic_energy_percent": {"O": 74, "P": 26}}, {"branches": 4, "range_cm-1": [571, 590], "kinetic_energy_percent": {"O": 74, "P": 25}}, {"branches": 2, "range_cm-1": [659, 674], "kinetic_energy_percent": {"O": 57, "P": 42}}, {"branches": 4, "range_cm-1": [690, 743], "kinetic_energy_percent": {"P": 55, "O": 45}}, {"branches": 2, "range_cm-1": [785, 807], "kinetic_energy_percent": {"P": 70, "O": 30}}, {"branches": 2, "range_cm-1": [909, 910], "kinetic_energy_percent": {"O": 88, "P": 12}}, {"branches": 12, "range_cm-1": [990, 1144], "kinetic_energy_percent": {"O": 80, "P": 20}}, {"branches": 2, "range_cm-1": [1157, 1180], "kinetic_energy_percent": {"O": 70, "P": 30}}, {"branches": 8, "range_cm-1": [1225, 1350], "kinetic_energy_percent": {"O": 55, "P": 45}}], "zero_point_energy_meV_per_atom": 93.5, "vibrational_free_energy_meV_per_atom": {"50 K": 93, "100 K": 91, "200 K": 82, "298 K": 66, "600 K": -13, "1000 K": -169}, "vibrational_entropy_J_per_K_mol_atoms": {"50 K": 1.9, "100 K": 5.6, "200 K": 12.5, "298 K": 18.2, "600 K": 31.4, "1000 K": 42.9}, "isochoric_heat_capacity_J_per_K_mol_atoms": {"50 K": 3.4, "100 K": 7.4, "200 K": 12.7, "298 K": 16.1, "600 K": 21.3, "1000 K": 23.4}, "isochoric_specific_heat_at_298_K_J_per_g_K": 0.532, "mean_on_site_force_constant_N_per_m": {"Rb": 32, "Nd": 219, "P": 1034, "O": 386}, "rms_displacement_along_one_axis_at_298_K_Å": {"Rb": 0.168, "Nd": 0.078, "P": 0.084, "O": 0.111}, "rms_displacement_along_one_axis_at_0_K_Å": {"Rb": 0.058, "Nd": 0.033, "P": 0.042, "O": 0.061}, "rms_displacement_by_axis_at_298_K_Å": {"Rb": {"a": 0.225, "b": 0.123, "c": 0.131}, "Nd": {"a": 0.075, "b": 0.082, "c": 0.076}, "P": {"a": 0.076, "b": 0.09, "c": 0.083}, "O": {"a": 0.107, "b": 0.115, "c": 0.111}}}, "structure": {"cell": {"a": 7.905, "b": 12.802, "c": 10.685, "beta": 110.98}, "sites": [["Rb", "4e", 0, 0.1868, 0.25], ["Nd", "4e", 0, 0.8783, 0.25], ["P", "8f", 0.0388, 0.3339, 0.9922], ["P", "8f", 0.2167, 0.477, 0.441], ["O", "8f", 0.0624, 0.2528, 0.6064], ["O", "8f", 0.0674, 0.4316, 0.9098], ["O", "8f", 0.0977, 0.3753, 0.4376], ["O", "8f", 0.1488, 0.0089, 0.4208], ["O", "8f", 0.2066, 0.3037, 0.1049], ["O", "8f", 0.2234, 0.0318, 0.6749]], "relaxed_in": "r²SCAN", "starting_structure": "a measured one from the Crystallography Open Database"}, "ground_state": {"method": "r²SCAN", "program": "our DFT code", "energy_above_hull_meV_per_atom": 0, "magnetic_order_without_4f_moments": "none"}, "notes_on_the_results": {"notes": ["The optical frequencies at Γ are without the shift of the longitudinal modes, which takes none above the highest.", "The zone's boundary is listed only where a wave doubles the cell. The softest mode there has 66% of its kinetic energy on Rb and 17% on O. Rb moves furthest."]}, "run_times": {"this_property": ["Our DFT code, r²SCAN single point (36 atoms, 24 k-points): 29 s on 4 vCPUs (AMD EPYC).", "Our DFT code, r²SCAN single point, 246 runs: from 9 s (36 atoms, 24 k-points) to 53 s (72 atoms, 12 k-points) on 16 vCPUs, summing to 1.7 h.", "Our DFT code, r²SCAN DFPT permittivity and Born charges with their ground state (36 atoms, 3×3×3 k-mesh): 3.0 min on 16 vCPUs (AMD EPYC).", "phonopy, phonon spectrum and thermal properties from given force constants (36 atoms): 14 s on 4 vCPUs (AMD EPYC).", "phonopy, phonon density of states from given force constants (36 atoms): 5 s on 4 vCPUs (AMD EPYC).", "phonopy, phonon dispersion from given force constants (36 atoms): 2 s on 4 vCPUs (AMD EPYC).", "Together these used 29 vCPU-hours."]}}